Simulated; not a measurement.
{"formula": "MgIn2S4", "space_group": "Fd-3m", "property": "point defect", "of": {"defect": "Mg vacancy"}, "method": {"name": "HSE06 supercell at one k-point, with the atoms held where r²SCAN left them after a search in PBEsol, and corrected for its size", "program": "VASP 6.6.1, with our DFT code for the band gap and the permittivities, and pydefect 0.10.1 for the correction"}, "notes": ["At a charge of 0 or above, the vacancy's holes can bond the anions around it in many ways. So further starting structures brought those anions together, or moved one towards the empty site. The most promising new structures, if any, were also relaxed in r²SCAN, and count where it finds them clearly lower. A still lower one isn't ruled out.", "Only the nearest neighbours are listed, so longer bonds may be left out.", "The remaining notes are on the crystal's structure and ground state.", "The gap in r²SCAN is typically 20 to 30% too narrow, by our tests."], "caution": "Some of these results are doubtful; see the notes after them.", "values": {"host_band_gap_eV": 2.75, "stable_charges": null, "transition_levels": [{"charges": "+4/+2", "above_valence_band_eV": null, "below_conduction_band_eV": null}, {"charges": "+2/-2", "above_valence_band_eV": 1.2, "below_conduction_band_eV": 1.55}]}, "structure": {"origin_choice": 2, "cell": {"a": 10.8}, "sites": [["Mg", "8a", 0.125, 0.125, 0.125], ["In", "16d", 0.5, 0.5, 0.5], ["S", "32e", 0.257, 0.257, 0.257]], "relaxed_in": "r²SCAN", "starting_structure": "a calculated one from the Materials Project"}, "ground_state": {"method": "r²SCAN", "program": "our DFT code", "energy_above_hull_meV_per_atom": 0, "magnetic_order": "none"}, "notes_on_the_results": {"notes": ["Charges from +4 to −2 were calculated, in a supercell of 56 atoms whose images lie 10.8 Å apart. There, at one mean-value k-point, away from Γ, VASP relaxed 41 defect structures with PBEsol, and then, with r²SCAN, the best at each charge that the defect held. A relaxation stops, often at its first step in the second functional, once it is predicted to gain under 4 meV more in the first or 8 meV in the second, and that gain is counted. One that runs out of steps may have up to 50 meV left. The size correction (after Kumagai and Oba) uses a static permittivity of 11.4.", "VASP then ran HSE06 on seven of the defect's structures and on the perfect cell, with the atoms held. Those are the states that were stable in r²SCAN or might become so, and the hybrid hasn't tested any other charge. The valence-band top is the perfect cell's highest level, moved by r²SCAN's step from its k-point to the true top, and the gap of 2.7 eV is HSE06's by our DFT code.", "As the Fermi level rises through the gap, the defect's charge seems to go from +4 to +2, then −2. (+4/+2) isn't settled: at a charge of +3, no state was found that holds its electron, but with a calculated band mass of 0.44 free-electron masses that would be bound too tightly for a hydrogen-like model. Whatever that state's energy, the charges +4 and +2 cross 0.90 eV above the valence-band top and 1.84 eV below the conduction-band bottom. The charge of +2 may not be stable at all, since the state at a charge of +3 may lie lower. (+2/−2) lies 1.20 eV above the valence-band top and 1.55 eV below the conduction-band bottom. It takes more than one electron at once (negative U), and there the charge +1 lies 0.58 eV higher, 0 lies 0.69 eV higher and −1 lies 0.64 eV higher.", "Counting from the valence-band top, the study from r²SCAN's energies, in the same gap, has (+4/+2) unsettled at 0.81 eV; (+2/−2) at 1.13 eV.", "At a charge of −2, its 4 nearest S (at first 2.47 Å away) move about 0.05 Å outwards. At a charge of +2, one S atom nearby moves 2.5 Å, into the empty site, and then has 2 S at 2.08 Å. At a charge of +4, one S atom nearby moves 2.1 Å, into the empty site, and then has 2 S at 1.99 to 2.07 Å, while one other S atom moves 2.1 Å towards the site, and 4 atoms have between them formed 3 S–S bonds of 1.99 to 2.07 Å.", "HSE06 often makes so wide a gap too narrow, by a few tenths of an eV or, in the widest, by over 2 eV, so levels may lie further from one edge or both than is given, and one just inside the true gap may be missed.", "The remaining notes are on the crystal's structure and ground state.", "Only estimates put some other structures of this formula higher, so one may still be lower. They rest partly on a stored DFT result in our DFT code's r²SCAN+rVV10, shifted by a fit to the scale of our DFT code's r²SCAN, and partly on a structure that a learned potential relaxed, and DFT didn't."], "on_the_method": {"known_error": "This sort of defect wasn't checked systematically, but donors' levels deeper than 0.1 eV were 0.3 eV from measured ones on average, and anion vacancies' 0.5 eV."}}, "run_times": {"this_property": ["Our DFT code, r²SCAN single point (14 atoms, 3×3×3 k-mesh): 3 s on 4 vCPUs (Intel Xeon 6975P-C).", "Our DFT code, HSE06 single point with band energies (14 atoms, 3×3×3 k-mesh, bands at 1 k-point): 76 s on 16 vCPUs (AMD EPYC).", "Our DFT code, r²SCAN single point with band energies (14 atoms, 4×4×4 k-mesh, bands at 4 k-points): 6 s on 4 vCPUs (AMD EPYC).", "Our DFT code, r²SCAN DFPT Γ-point phonons, permittivity and Born charges with their ground state (14 atoms, 4×4×4 k-mesh, further k-points of its own for the field's response): 32 s on 16 vCPUs (AMD EPYC).", "pydefect, finite-size charge corrections, 52 runs: 1 to 5 s each on 4 vCPUs, summing to 2.1 min.", "Its runs, timed or not, include those on the perfect crystal, and the semilocal search for the defect's structures."]}}